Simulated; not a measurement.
{"formula": "Ba2UMoO6", "space_group": "Fm-3m", "property": "Bader charges", "method": {"name": "r²SCAN+U (U = 1 eV on uranium and 2.7 eV on Mo), with Bader's analysis of the density", "program": "our DFT code", "known_error": "In our tests on over 100 crystals, our DFT code's and VASP's mean charges of an element differed by 0.01 e in the median, and by about 0.3 e at most, in perchlorates, where our DFT code's match a calculation with all the electrons."}, "notes": ["A Bader charge is not an oxidation state: in a salt it's usually smaller, and in an alloy it also counts how the atoms share the space.", "Our own script averages the atoms' charges, and gives any maximum of the density on a bond between two like atoms of a non-metal or metalloid to those atoms.", "The values leave out spin–orbit coupling.", "The remaining notes are on the crystal's structure and ground state.", "The ground state's moments on uranium are the spins alone, without the orbital moments that spin–orbit coupling brings. The real moments on uranium, and their order, may be quite different, or they may vanish.", "The gap in r²SCAN+U may be too narrow, but a U on Mo or W can also open a gap in a crystal that is really a metal.", "r²SCAN+U can choose the wrong magnetic order, or give one to a crystal that really has none."], "caution": "The crystal's structure or ground state is in some doubt; see the notes after the results.", "values": {"mean_charges_e": {"Ba": 1.59, "U": 2.73, "Mo": 1.99, "O": -1.32}, "mean_basin_volumes_Å3": {"Ba": 23.2, "U": 14.6, "Mo": 12.0, "O": 13.6}}, "structure": {"cell": {"a": 8.518}, "sites": [["Ba", "8c", 0.25, 0.25, 0.25], ["U", "4a", 0, 0, 0], ["Mo", "4b", 0.5, 0.5, 0.5], ["O", "24e", 0.2516, 0, 0]], "relaxed_in": "r²SCAN+U (U = 1 eV on uranium and 2.7 eV on Mo)", "starting_structure": "a calculated one from the Alexandria database"}, "ground_state": {"method": "r²SCAN+U", "program": "our DFT code", "energy_above_hull_meV_per_atom": 0, "magnetic_order": "antiferromagnetic"}, "notes_on_the_results": {"notes": ["The remaining notes are on the crystal's structure and ground state.", "The lowest calculated mixture of competing phases rests on the fitted energy of Mo, with which that metal's compounds are usually off by 0.1 eV for each of its atoms, and seldom by over 0.3. Alloys and other metal-rich compounds of Mo are left out in r²SCAN+U, and one of them might lower the mixture."]}, "run_times": {"this_property": ["Our DFT code, r²SCAN+U single point with Bader charges (20 atoms, 108 k-points, spin-polarised): 65 s on 4 vCPUs (AMD EPYC)."]}}